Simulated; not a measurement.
{"formula": "CuSbS2", "space_group": "Pnma", "property": "an insulator's optical gap, which is its quasiparticle gap less the exciton's binding", "method": {"name": "G₀W₀ with the Wannier–Mott model, starting from the crystal as relaxed in r²SCAN+rVV10", "program": "dft", "as_run": ["Optical gap by G₀W₀, with the Wannier–Mott model in place of the Bethe–Salpeter equation, in the DFT code, from r²SCAN's states on its structure from r²SCAN+rVV10. Spin–orbit coupling, phonons and the ions' screening are left out."], "by_quantity": ["optical gap: G₀W₀ and the Wannier–Mott model, for the lowest exciton, which may be dark or indirect; with the binding by the Wannier–Mott model"], "in_general": "The lowest singlet exciton's binding energy is taken off G₀W₀'s gap from r²SCAN. Spin–orbit coupling, phonons and the ions' screening are left out. The result missed 45 measured optical gaps above 3 eV by 0.4 eV on average, against HSE06's 0.8. It averaged 0.3 eV too low above 5 eV. Those tests extrapolated the basis, where this calculation takes the DFT code's correction for it, and their errors needn't hold where compact d or f levels form a band edge. The DFT code calculates the quasiparticle levels and solves the equation. Our own scripts extrapolate both in k-points, apply the DFT code's correction for the incomplete basis, subtract the binding from the gap, and use the Wannier–Mott formula for an exciton that is too wide.", "caveats": ["No parameter was fitted to measurement, but r²SCAN is G₀W₀'s usual start here because it came nearest to measured gaps in tests, which may have included this crystal."]}, "notes": ["Optical gap by G₀W₀, with the Wannier–Mott model in place of the Bethe–Salpeter equation, in the DFT code, from r²SCAN's states on its structure from r²SCAN+rVV10. Spin–orbit coupling, phonons and the ions' screening are left out."], "caution": "Some of these results are doubtful; see the notes after them.", "structure": {"cell": {"a": 6.045, "b": 3.772, "c": 14.409}, "sites": [["Cu", "4c", 0.2458, 0.25, 0.1736], ["Sb", "4c", 0.2738, 0.25, 0.9364], ["S", "4c", 0.1216, 0.25, 0.3224], ["S", "4c", 0.378, 0.25, 0.5986]], "relaxed_in": "r²SCAN+rVV10", "starting_structure": "a measured one from the Crystallography Open Database"}, "values": {"optical_gap_by_G₀W₀_and_the_Wannier–Mott_model_in_eV": "1.57 (with the binding by the Wannier–Mott model)", "energy_of_the_lowest_direct_exciton_by_G₀W₀_and_the_Wannier–Mott_model_in_eV": 1.59, "excess_of_the_least_direct_gap_over_the_band_gap_by_G₀W₀_before_the_exciton_in_eV": 0.02, "binding_energy_of_the_exciton_that_the_optical_gap_counts_in_eV": "0.03 (by the Wannier–Mott model)", "band_gap_by_G₀W₀_before_the_exciton_in_eV": 1.6, "is_found_to_have_a_dark_or_weak_lowest_exciton_with_no_bright_line_within_0.4_eV_(counted_as_no_if_its_brightness_isn't_calculated)": false}, "notes_on_the_results": {"notes": ["Band gap by G₀W₀: 1.60 eV, indirect, from Γ to a point near k = (0.15, 0, 0). At their nearest, the two edges' k-points lie 0.15 Å⁻¹ apart. The least direct gap is 1.62 eV, at a point near k = (0.15, 0, 0). Other k-points, in another valley or along a flat band, lie so near an edge in energy that whether the gap is direct is too close to tell. Taken at face value, the conduction band is 0.01 eV higher at a point near k = (0.49, 0.47, 0.47) than at a point near k = (0.15, 0, 0). In r²SCAN+rVV10 the conduction-band bottom is at a point near k = (0.49, 0.47, 0.47), where G₀W₀'s band is too near its own bottom to tell which is lower. Here k is in the reciprocal axes of the conventional cell.", "The bands' curvature at r²SCAN's least direct gap suggests an exciton with a radius of 21 Å, too wide for the equation's k-meshes, so the equation wasn't tried. The Wannier–Mott model stands in, with r²SCAN's masses and an electronic permittivity of 12.36 by perturbation theory. It gives a binding energy of 0.03 eV. The exciton's brightness isn't calculated.", "Optical gap: 1.57 eV, with a numerical error of about 0.25 eV. That error's share from the basis isn't measured for this crystal, but is taken as 40% of G₀W₀'s correction for it, and at least 0.25 eV. The binding energy is taken off the band gap, which lies a little under the least direct one.", "The compact d levels of Cu converge very slowly with the basis in GW, so where they form a band edge, the gap rests on the DFT code's correction for that basis, and may be off by a few tenths of an eV. Spin–orbit coupling changes r²SCAN's gap by under 0.02 eV, which isn't included."], "on_the_method": {"caveats": ["The bands' curvature at r²SCAN's least direct gap suggests an exciton with a radius of 21 Å, too wide for the equation's k-meshes, so the equation wasn't tried. The Wannier–Mott model stands in, with r²SCAN's masses and an electronic permittivity of 12.36 by perturbation theory. It gives a binding energy of 0.03 eV.", "The compact d levels of Cu converge very slowly with the basis in GW, so where they form a band edge, the gap rests on the DFT code's correction for that basis, and may be off by a few tenths of an eV."], "uncertainty_of_the_calculation": {"optical gap": "0.25 eV"}}}, "run_times": {"this_calculation": ["G₀W₀@r²SCAN quasiparticle energies with their ground state (16 atoms, 8 k-points, 838 bands, 100 eV screening cutoff): 3.9 min on 4 vCPUs (AMD EPYC).", "G₀W₀@r²SCAN quasiparticle energies with their ground state (16 atoms, 18 k-points, 838 bands, 100 eV screening cutoff): 4.2 min on 16 vCPUs (AMD EPYC).", "G₀W₀@r²SCAN quasiparticle energies without the basis correction, with their ground state (16 atoms, 18 k-points, 838 bands, 100 eV screening cutoff): 2.2 min on 4 vCPUs (Intel Xeon).", "G₀W₀@r²SCAN quasiparticle energies with the basis correction, with their ground state (16 atoms, 18 k-points, 524 bands, 100 eV screening cutoff): 97 s on 4 vCPUs (Intel Xeon).", "r²SCAN+rVV10 single point with band energies (16 atoms, 30 k-points, bands at 7 k-points): 12 s on 4 vCPUs (AMD EPYC).", "r²SCAN single point, 2 runs (16 atoms): 7 s (30 k-points) and 17 s (120 k-points) on 4 vCPUs (AMD EPYC).", "r²SCAN single point with band energies, 2 runs (16 atoms): 15 s (30 k-points, bands at 56 k-points) and 19 s (120 k-points, bands at 53 k-points) on 16 vCPUs (Intel Xeon).", "r²SCAN single point with band energies, 6 runs (16 atoms): from 9 s (30 k-points, bands at 3 k-points) to 18 s (120 k-points, bands at 1 k-point) on 4 vCPUs (AMD EPYC), summing to 81 s.", "r²SCAN DFPT permittivity and Born charges with their ground state (16 atoms, 140 k-points, 1,296-point k-mesh for the field's response in a reduced basis): 8.4 min on 16 vCPUs (AMD EPYC).", "r²SCAN+SOC single point with band energies (16 atoms, 30 k-points, with a search for the band edges over many further k-points): 7.5 min on 16 vCPUs (AMD EPYC).", "Together these used 6.1 vCPU-hours."]}}